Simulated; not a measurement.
{"formula": "K4HgAs2", "space_group": "R-3m", "property": "pair of antisites", "of": {"defect": "As and Hg on each other's sites", "charge": 0}, "method": {"name": "r²SCAN+rVV10 supercell, relaxed in a fixed cell", "program": "dft", "known_error": "It wasn't checked against measurement; in our tests larger cells changed it by up to 0.52 eV, and may change it by more where the two atoms aren't neighbours or leave their sites."}, "notes": ["Two nearby atoms of unlike elements, from among As, Hg and K, were exchanged in a supercell of 63 atoms that repeats every 12.7 Å, and all atoms were relaxed in the fixed cell.", "Only the neutral defect was calculated, though in a crystal with a gap a charged one may cost less.", "An element's sites are numbered in the order in which the structure lists them.", "The values leave out spin–orbit coupling.", "The remaining notes are on the crystal's structure and ground state.", "Without spin–orbit coupling, a narrow gap in r²SCAN+rVV10 of a compound of Sb, Te, Hg or Tl can be too wide as well as too narrow."], "values": {"energy_to_exchange_two_nearby_atoms_eV": 0.98}, "structure": {"cell": {"a": 5.7, "c": 27.749}, "sites": [["K", "6c", 0, 0, 0.2073], ["K", "6c", 0, 0, 0.3878], ["Hg", "3a", 0, 0, 0], ["As", "6c", 0, 0, 0.0894]], "relaxed_in": "r²SCAN+rVV10", "starting_structure": "a measured one from the Crystallography Open Database"}, "ground_state": {"method": "r²SCAN+rVV10", "program": "dft", "energy_above_hull_meV_per_atom": 0, "magnetic_order": "none"}, "notes_on_the_results": {"notes": ["The cheapest pair that stays exchanged is As–Hg (2.48 Å), whose exchange takes 0.98 eV.", "The mean distance to the atoms that were nearest to each site goes from 2.48 to 2.59 Å with Hg on As's site (1 As) and from 2.48 to 2.53 Å with As on Hg's site (1 Hg and 1 As).", "The crystal's gap in r²SCAN+rVV10 is 1.07 eV, and the swap leaves 4.0 electrons in it, about 0.3 eV above the valence band.", "A learned potential (PET-OMat) gave DFT its first guesses, and found no other low minimum by pushing the atoms around this pair, leaving aside any in which it goes back. Also relaxed: Hg–K2 (6.75 Å) from a pushed guess, 1.24 eV higher. Hg–K2 (3.62 Å), As–K1 (3.44 Å), As–K1 (3.27 Å), As–K2 (3.43 Å), As–K2 (5.17 Å) and As–K1 (6.66 Å) don't count, since on relaxing one of the two atoms goes back to its own site, or to another site of its element, or a like atom takes the site that it left. Hg–K2 (6.75 Å), which is much dearer, fails a check, so its own energy is unsure. One K lies 7.6 Å away, about as far as the supercell reaches, yet its bond to one K, which is 6.8 Å from the defect, goes from 3.84 to 4.13 Å. So the distortion may be that of the defect and its copies together, and a lone one's may differ. Further pairs were relaxed only with that potential, which puts Hg–K1 (4.80 Å) higher, though it can misrank them, but can't rule out As–K1 (6.57 Å) and As–K1 (6.82 Å)."]}, "run_times": {"this_property": ["The learned potential PET-OMat, relaxations of a supercell with an antisite pair, 2 runs (63 atoms): 61 s (6 defect positions) and 1.8 min (5 defect positions) on 16 vCPUs (AMD EPYC).", "r²SCAN+rVV10 relaxation in a fixed cell, 11 runs (63 atoms, 4 k-points): from 64 s (4 steps) to 4.5 min (14 steps) on 16 vCPUs, summing to 32 min.", "r²SCAN+rVV10 single point, 22 runs (63 atoms): from 50 s (8 k-points) to 1.9 min (4 k-points, spin-polarised) on 16 vCPUs, summing to 27 min.", "r²SCAN+rVV10 single point, 2 runs (7 atoms): 18 s (36 k-points) and 27 s (72 k-points) on 4 vCPUs (Intel Xeon).", "Together these used 17 vCPU-hours.", "Its runs, timed or not, include those on the perfect crystal."]}}